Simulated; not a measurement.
{"formula": "Y7BiP5", "space_group": "Cmcm", "property": "electric field gradients and quadrupole couplings", "method": {"name": "r²SCAN+rVV10", "program": "dft", "known_error": "These runs use the DFT code's usual PAW data, as the ground state did."}, "notes": ["Spin–orbit coupling is left out, which can move the gradients at and beside Bi. In our tests it moved some heavy elements' by next to nothing, and Bi's in Bi₂Se₃ by over half.", "The gradients are those of the magnetic state, whose order, uneven filling of the orbitals or slight distortion can give a site a gradient or an asymmetry that the structure's symmetry forbids. Where it makes a site's atoms differ, the largest is given. An NQR line leaves out the hyperfine field of that order, which would split it."], "caution": "Some of these results are doubtful; see the notes after them.", "structure": {"cell": {"a": 4.059, "b": 13.247, "c": 23.809}, "sites": [["Y", "4c", 0, 0.4745, 0.25], ["Y", "8f", 0, 0.0917, 0.6038], ["Y", "8f", 0, 0.173, 0.171], ["Y", "8f", 0, 0.3641, 0.5343], ["Bi", "4c", 0, 0.7977, 0.25], ["P", "4a", 0, 0, 0], ["P", "8f", 0, 0.2722, 0.0722], ["P", "8f", 0, 0.4583, 0.642]], "relaxed_in": "r²SCAN+rVV10", "starting_structure": "a guess, made by putting other elements into another crystal's structure, and relaxing or resizing it with learned potentials"}, "values": {"sites": {"Y1": {"Vzz_1e21_V_per_m2": -7.27, "asymmetry": 0.25}, "Y2": {"Vzz_1e21_V_per_m2": 6.33, "asymmetry": 0.01}, "Y3": {"Vzz_1e21_V_per_m2": -1.4, "asymmetry": 0.86}, "Y4": {"Vzz_1e21_V_per_m2": -0.65, "asymmetry": 0.55}, "Bi": {"Vzz_1e21_V_per_m2": -27.7, "asymmetry": 0.53, "Vzz_axis": "along a", "isotope": "209Bi", "quadrupole_coupling_size_MHz": 283, "highest_NQR_line_MHz": 46.1}, "P1": {"Vzz_1e21_V_per_m2": -1.05, "asymmetry": 0.26}, "P2": {"Vzz_1e21_V_per_m2": -1.3, "asymmetry": 0.13}, "P3": {"Vzz_1e21_V_per_m2": -0.39, "asymmetry": 0.4}}}, "ground_state": {"method": "r²SCAN+rVV10", "program": "dft", "energy_above_hull_meV_per_atom": 0, "magnetic_order": "antiferromagnetic"}, "notes_on_the_results": {"notes": ["The gradients are for atoms at rest. Vzz is the tensor's principal value of largest size. A coupling is the size of eQVzz/h, for the isotope's tabulated quadrupole moment Q (Stone, IAEA, INDC(NDS)-0833, 2021, and for Bi arXiv:2503.19488). A site's number counts its element's sites in the structure's order.", "At Y1, Y2, Y3, Y4, P1, P2 and P3, a coarser mesh of k-points may change the gradient by up to a quarter, or by 0.04 × 10²¹ V/m² where it is small.", "Where the asymmetry is near 1, Vzz's sign and axis say little.", "The remaining notes are on the crystal's structure and ground state.", "DFT often gives a metal weak moments that the real one lacks, so this one's may not be real."]}, "run_times": {"this_property": ["r²SCAN+rVV10 single point with electric field gradients (52 atoms, 96 k-points, spin-polarised): 4.3 min on 16 vCPUs (Intel Xeon).", "r²SCAN+rVV10 single point with electric field gradients on a coarser k-mesh as a check (52 atoms, 40 k-points, spin-polarised): 4.6 min on 16 vCPUs (Intel Xeon).", "Together these used 2.4 vCPU-hours."]}}